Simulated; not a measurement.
{"formula": "K2Na4Be2O5", "space_group": "P4_2/mnm", "property": "point defect", "of": {"defect": "Mg on Na's site", "site": ["Na", "4e", 0, 0, 0.2256]}, "method": {"name": "HSE06 supercell at one k-point, with the atoms held where r²SCAN left them after a search in PBEsol, and corrected for its size", "program": "VASP 6.6.1, with our DFT code for the band gap and the permittivities, and pydefect 0.10.1 for the correction"}, "notes": ["Charges from +1 to −1 were calculated, in a supercell of 104 atoms whose images lie 11.8 Å apart. There, at one mean-value k-point, away from Γ, VASP relaxed eleven defect structures with PBEsol, and then, with r²SCAN, the best at each charge that the defect held. A relaxation stops, often at its first step in the second functional, once it is predicted to gain under 4 meV more in the first or 8 meV in the second, and that gain is counted. One that runs out of steps may have up to 50 meV left. The size correction (after Kumagai and Oba) uses a static permittivity of 6.4 to 7.3 by axis. Of two sites it is on the one that is lowest at a charge of +1, by 0.03 eV in PBEsol. Its other charges were started only there, and on another site its levels may differ.", "Only the nearest neighbours are listed, so longer bonds may be left out.", "The remaining notes are on the crystal's structure and ground state.", "The gap in r²SCAN is typically 20 to 30% too narrow, by our tests."], "caution": "Some of these results are doubtful; see the notes after them.", "structure": {"cell": {"a": 5.923, "c": 9.948}, "sites": [["K", "4f", 0.32, 0.32, 0], ["Na", "4d", 0, 0.5, 0.25], ["Na", "4e", 0, 0, 0.2256], ["Be", "4g", 0.1873, 0.8127, 0], ["O", "2a", 0, 0, 0], ["O", "8j", 0.2257, 0.2257, 0.3619]], "relaxed_in": "r²SCAN", "starting_structure": "a calculated one from the Materials Project"}, "values": {"host_band_gap_eV": 4.14, "stable_charges": [1, 0], "further_charges_may_be_stable": true, "transition_levels": [{"charges": "+1/0", "above_valence_band_eV": 4.0, "below_conduction_band_eV": 0.14, "kind": "shallow donor"}]}, "ground_state": {"method": "r²SCAN", "program": "our DFT code", "energy_above_hull_meV_per_atom": 0, "magnetic_order": "none"}, "notes_on_the_results": {"notes": ["VASP then ran HSE06 on two of the defect's structures and on the perfect cell, with the atoms held. Those are the states that were stable in r²SCAN or might become so, and the hybrid hasn't tested any other charge. The valence-band top is the perfect cell's highest level, moved by r²SCAN's step from its k-point to the true top, and the gap of 4.1 eV is HSE06's by our DFT code.", "As the Fermi level rises through the gap, the defect's charge goes from +1 to 0. (+1/0) is shallow: no deeper state of its electron was found, and a hydrogen-like model with a calculated band mass of 0.45 free-electron masses binds it by roughly 0.14 eV. No negative state was found to be stable in the gap.", "Counting from the valence-band top, the study from r²SCAN's energies, in the same gap, has (+1/0) shallow, about 0.14 eV from the conduction-band bottom by a hydrogen-like model.", "At a charge of +1, it has 5 O at 2.07 to 2.23 Å, where Na had 5 O at 2.24 to 2.46 Å.", "In HSE06 some of the charge is in a band at a charge of 0, so that state is left out.", "At a charge of −1 the extra electrons spread widely from each of the search's usual starting structures that settled in PBEsol, whose conduction band lies too low. So four distorted starting structures were relaxed again at a k-point where that band lies 0.67 eV higher. None gave a settled structure with those electrons localised in the gap. A DX centre isn't ruled out.", "These further numbers aren't settled. A state at a charge of 0 isn't counted, since some of the charge is in a band. If it is counted, then by HSE06's own states, at +1 and 0, (+1/0) lies 0.03 eV inside the conduction band. The energy of so spread an electron depends on the cell. At its one k-point, the perfect crystal's lowest empty level lies 0.41 eV above the conduction-band bottom, and the electron gains up to 0.09 eV by exchange with itself.", "A shallow level's depth isn't the hybrid's own, since the model takes its mass and permittivity from the study in r²SCAN. HSE06 often makes so wide a gap too narrow, by a few tenths of an eV or, in the widest, by over 2 eV, so levels may lie further from one edge or both than is given, and one just inside the true gap may be missed."], "on_the_method": {"known_error": "Twenty donors' levels were 0.13 eV from measured ones on average, but the eight deeper than 0.1 eV were 0.3 off and the worst 1.2."}}, "run_times": {"this_property": ["Our DFT code, r²SCAN single point (26 atoms, 36 k-points): 16 s on 4 vCPUs (Intel Xeon).", "Our DFT code, HSE06 single point with band energies (26 atoms, 18 k-points, bands at 1 k-point): 33 s on 16 vCPUs (AMD EPYC).", "Our DFT code, r²SCAN single point with band energies (26 atoms, 75 k-points, bands at 4 k-points): 12 s on 4 vCPUs (Intel Xeon).", "Our DFT code, r²SCAN DFPT Γ-point phonons, permittivity and Born charges with their ground state (26 atoms, 36 k-points, further k-points of its own for the field's response): 37 s on 16 vCPUs (AMD EPYC).", "pydefect, finite-size charge corrections, 11 runs: 2 to 3 s each on 4 vCPUs (AMD EPYC), summing to 31 s.", "Its runs, timed or not, include those on the perfect crystal, and the semilocal search for the defect's structures."]}}